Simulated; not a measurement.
{"formula": "Fr2N2Br", "space_group": "C2/m", "property": "electric field gradients and quadrupole couplings", "method": {"name": "r²SCAN+rVV10", "program": "dft", "known_error": "In our tests on 74 crystals, none a known magnet or with a U, 83 quadrupole couplings lay typically 10% from the measured ones, but small ones can be far off, and in four salts with nearly degenerate d orbitals Fe's Mössbauer splittings were mostly 1.6 to 3 times too large."}, "notes": ["The gradients are for atoms at rest. Vzz is the tensor's principal value of largest size. A coupling is the size of eQVzz/h, for the isotope's tabulated quadrupole moment Q (Stone, IAEA, INDC(NDS)-0833, 2021).", "We haven't compared a gradient at Fr with measurement, so the known error doesn't cover it.", "The gradients are those of the magnetic state, whose order, uneven filling of the orbitals or slight distortion can give a site a gradient or an asymmetry that the structure's symmetry forbids. Where it makes a site's atoms differ, the largest is given. An NQR line leaves out the hyperfine field of that order, which would split it.", "The values leave out spin–orbit coupling.", "The remaining notes are on the crystal's structure and ground state.", "Nearly all the compounds of Fr from which the hull is built are copies of like elements' compounds, so a missing competing phase is likelier than usual.", "r²SCAN+rVV10 can give a metal moments that are too large, or that the real one lacks, and can choose the wrong order."], "caution": "Some of these results are doubtful; see the notes after them.", "structure": {"cell": {"a": 6.255, "b": 5.797, "c": 10.532, "beta": 126.59}, "sites": [["Fr", "4i", 0.2339, 0, 0.7383], ["N", "4i", 0.4461, 0, 0.5301], ["Br", "2a", 0, 0, 0]], "relaxed_in": "r²SCAN+rVV10", "starting_structure": "a guess, made by putting other elements into another crystal's structure, with its cell estimated from like compounds, by learned potentials and a fit to DFT's volumes"}, "values": {"sites": {"Fr": {"Vzz_1e21_V_per_m2": -5.43, "asymmetry": 0.78}, "N": {"Vzz_1e21_V_per_m2": -5.23, "asymmetry": 0.05, "isotope": "14N", "quadrupole_coupling_size_MHz": 2.59, "highest_NQR_line_MHz": 1.97}, "Br": {"Vzz_1e21_V_per_m2": 1.26, "asymmetry": 0.97, "Vzz_axis": "at 53° to its shortest bond (to Fr)", "isotope": "79Br", "quadrupole_coupling_size_MHz": 9.43, "highest_NQR_line_MHz": 5.4}}}, "ground_state": {"method": "r²SCAN+rVV10", "program": "dft", "energy_above_hull_meV_per_atom": 19, "magnetic_order": "ferromagnetic", "kind_of_order_is_decided_in_this_method": false}, "notes_on_the_results": {"notes": ["By Löwdin's projections, Br's p orbital along the axis of Vzz holds 1.92 electrons, and the two across it 1.93 each on average. These counts move charge from anions to cations, so they compare only between sites with like neighbours, and to about 0.03 electron. In our tests an imbalance of under 0.2 electron followed the gradient poorly.", "At Fr and N, a coarser mesh of k-points may change the gradient by up to a quarter, or by 0.04 × 10²¹ V/m² where it is small.", "Where the asymmetry is near 1, Vzz's sign and axis say little.", "The remaining notes are on the crystal's structure and ground state.", "The crystal's relaxation moved far from the starting structure.", "The magnetic order is undecided, since a rougher run with opposed spins, which are slight within the atomic spheres, ended near or below parallel spins and wasn't followed up."]}, "run_times": {"this_property": ["r²SCAN+rVV10 single point with electric field gradients, 2 runs (5 atoms, spin-polarised): 59 s (1,210 k-points) and 75 s (2,560 k-points) on 16 vCPUs (Intel Xeon).", "r²SCAN+rVV10 single point (5 atoms, 576 k-points, spin-polarised): 36 s on 16 vCPUs (Intel Xeon).", "Together these used 45 vCPU-minutes."]}}